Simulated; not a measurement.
{"material": "Zr₃Si₂ on GaSb(001)", "family": "metallic compounds on III–V and II–VI semiconductors", "design": {"semiconductor": "GaSb", "face": "(001)", "contact": "Zr3Si2"}, "name": "Zr₃Si₂ on GaSb(001)", "semiconductor": "GaSb", "semiconductor_face": "(001)", "contact": "Zr3Si2", "contact_structure": "U₃Si₂ type", "contact_space_group": "P4/mbm", "spin": "none, so any magnetic order is left out", "terminating_element": null, "segregated_element": null, "method": "Periodic cells of alternating semiconductor and contact, each with two interfaces and its own orientation of the contact, which takes the strain. The learned potential PET-MAD chose each cell's endings and arrangement. Our DFT code then relaxed all but the semiconductor's middle in r²SCAN (PAW, 480 eV). A barrier joins r²SCAN's Fermi level to the bulk's HSE06 band edges through the electrostatic potential in that middle, with spin–orbit coupling in the valence edge. It and the interface energy are means of the cell's two interfaces. The interface energy is against the bulk semiconductor and the strained contact, whose strain energy is the learned potential's, at the chemical potentials given, which are in the middle of any range that is left free, and against the pure element for any added atoms. That with no reservoir has each cell at the potentials that favour it least, of those that the two crystals allow. A relaxation has settled once its forces are under 0.12 eV/Å and the next step promises under 0.03 eV, or once they are under 0.35 eV/Å and two steps have gained under 0.03 eV.", "check_against_measurements": {"summary": "This method failed its comparison with measurements on such contacts. Against 47 published barriers of cleanly laid contacts on III–V crystals, nearly all pure metals and two on an antimony-covered face, it was 0.30 eV off (root mean square), and 0.19 eV too low on average. The difference between two contacts on one crystal was 0.22 eV off, which is worse than the 0.17 eV of predicting none, though the difference between two semiconductors under one metal did beat that. These compounds, the ordered alloys and interface energies are unchecked. So these values are this method's, and aren't known to be a real contact's.", "properties": {}}, "notes": ["every interface is clean and at 0 K; the search lets the outer 3 to 4 Å of each crystal mix, which for a reactive metal can take up most or all of the contact, as that may be only 11 Å thick", "the search is short and can miss the lowest arrangement, and the barriers have no image lowering or band bending", "the k-mesh is shifted to leave out the zone's centre, so states at a band's very edge aren't sampled; a negative barrier means that the Fermi level lies in the band, and its size is rough", "VASP supplied the band edges' small steps from the k-mesh to the true extrema, and the spin–orbit shift"], "caution": "Some of these results are doubtful; see the notes after them.", "electron_barrier_eV": 0.74, "hole_barrier_eV": -0.21, "hse06_band_gap_eV": 0.54, "interface_energy_J_per_m2": 0.21, "interface_energy_with_no_reservoir_J_per_m2": 0.85, "values_are": "means over the cells", "cells_without_a_result": 0, "barrier_standard_error_eV": 0.23, "barrier_standard_error_is": "from the difference between a cell's two interfaces", "chemical_potentials_against_the_elements_eV": {"Ga": -0.23, "Sb": -0.23, "Zr": -0.78, "Si": -1.17}, "cells": [{"contact_face": "(001)", "contact_strains_percent": [-3.5, -3.5], "area_angstrom2": 94.0, "formula": "Ga47Sb45Si24Zr45", "electron_barrier_eV": 0.74, "hole_barrier_eV": -0.21, "interface_energy_J_per_m2": 0.21, "rough_electron_barriers_at_the_semiconductors_upper_and_lower_faces_from_the_field_in_its_middle_eV": [0.97, 0.52], "k_mesh": [4, 4, 1], "largest_force_eV_per_angstrom": 0.069, "relaxation_settled": true, "thickest_mixed_layer_angstrom": 2.0, "contact_atoms": 69, "contact_atoms_over_3.6_angstrom_from_the_semiconductors": 44, "structure_from_the_learned_potential": {"lattice_angstrom": [[4.336, 8.672, 0.0], [-8.672, 4.336, 0.0], [-4.168, 2.19, 40.59]], "species": ["Zr", "Zr", "Si", "Si", "Zr", "Si", "Si", "Zr", "Si", "Si", "Si", "Si", "Zr", "Zr", "Zr", "Zr", "Zr", "Zr", "Zr", "Zr", "Ga", "Ga", "Sb", "Sb", "Ga", "Sb", "Sb", "Sb", "Zr", "Ga", "Ga", "Sb", "Sb", "Sb", "Sb", "Sb", "Ga", "Ga", "Ga", "Ga", "Ga", "Sb", "Sb", "Sb", "Sb", "Sb", "Ga", "Ga", "Ga", "Ga", "Ga", "Sb", "Sb", "Sb", "Sb", "Sb", "Ga", "Ga", "Ga", "Ga", "Ga", "Sb", "Sb", "Sb", "Sb", "Sb", "Ga", "Ga", "Ga", "Ga", "Ga", "Sb", "Sb", "Sb", "Sb", "Sb", "Ga", "Ga", "Ga", "Ga", "Ga", "Sb", "Sb", "Sb", "Sb", "Sb", "Ga", "Ga", "Ga", "Ga", "Ga", "Sb", "Sb", "Sb", "Sb", "Sb", "Ga", "Ga", "Ga", "Ga", "Ga", "Sb", "Sb", "Ga", "Ga", "Ga", "Ga", "Sb", "Sb", "Ga", "Sb", "Ga", "Ga", "Zr", "Zr", "Zr", "Zr", "Zr", "Zr", "Zr", "Zr", "Zr", "Si", "Si", "Si", "Si", "Si", "Si", "Zr", "Zr", "Si", "Si", "Zr", "Zr", "Zr", "Zr", "Zr", "Zr", "Zr", "Zr", "Zr", "Si", "Si", "Si", "Si", "Si", "Si", "Si", "Si", "Zr", "Zr", "Zr", "Zr", "Zr", "Zr", "Zr", "Zr", "Zr", "Zr", "Zr", "Zr"], "cartesian_positions_angstrom": [[-2.317, 10.814, -16.614], [-4.494, 6.479, -16.588], [-5.032, 10.798, -16.597], [-2.311, 8.088, -16.58], [-0.159, 4.311, -16.572], [-0.176, 7.017, -16.567], [-6.106, 8.658, -16.562], [2.014, 8.651, -16.559], [-6.686, 4.878, -16.543], [-0.15, 1.613, -16.538], [-3.95, 2.152, -16.532], [-2.879, 4.29, -16.508], [-4.06, 8.978, -14.725], [1.645, 6.149, -14.75], [-4.164, 12.57, -14.731], [-4.937, 3.994, -14.695], [-2.011, 6.088, -14.691], [-0.514, 8.996, -14.695], [-6.978, 6.922, -14.692], [-1.934, 2.464, -14.637], [-2.369, 10.811, -13.579], [1.912, 8.534, -13.466], [-0.143, 4.432, -13.324], [-4.482, 6.501, -13.163], [-2.117, 8.124, -12.492], [-4.118, 2.241, -12.512], [-0.003, 1.382, -12.468], [-5.128, 10.662, -12.467], [0.37, 6.714, -11.597], [-6.382, 6.456, -11.142], [-2.025, 2.282, -10.849], [-6.388, 4.003, -10.085], [2.038, 4.54, -10.028], [-2.158, 9.105, -10.024], [-1.997, 4.746, -9.985], [2.113, 8.498, -9.885], [-4.364, 8.697, -8.553], [-4.286, 4.406, -8.509], [-8.54, 4.234, -8.489], [-0.068, 8.674, -8.399], [0.002, 4.293, -8.338], [0.021, 10.892, -6.909], [-4.348, 6.548, -6.935], [-4.332, 10.799, -6.892], [0.001, 2.084, -6.906], [-0.006, 6.502, -6.856], [2.168, 6.504, -5.366], [-2.168, 2.168, -5.366], [-2.168, 6.504, -5.366], [-2.168, 10.84, -5.366], [-6.504, 6.504, -5.366], [2.168, 8.672, -3.833], [-2.168, 4.336, -3.833], [-2.168, 8.672, -3.833], [-6.504, 4.336, -3.833], [-6.504, 8.672, -3.833], [-4.336, 8.672, -2.3], [0.0, 0.0, -2.3], [0.0, 4.336, -2.3], [0.0, 8.672, -2.3], [-4.336, 4.336, -2.3], [-4.336, 10.84, -0.766], [0.0, 2.168, -0.766], [0.0, 6.504, -0.766], [0.0, 10.84, -0.766], [-4.336, 6.504, -0.766], [-2.168, 6.504, 0.766], [-2.168, 10.84, 0.766], [-6.504, 6.504, 0.766], [2.168, 6.504, 0.766], [-2.168, 2.168, 0.766], [-2.168, 8.672, 2.3], [-6.504, 4.336, 2.3], [-6.504, 8.672, 2.3], [2.168, 8.672, 2.3], [-2.168, 4.336, 2.3], [0.0, 4.336, 3.833], [0.0, 8.672, 3.833], [-4.336, 4.336, 3.833], [-4.336, 8.672, 3.833], [0.0, 0.0, 3.833], [0.0, 6.504, 5.366], [0.0, 10.84, 5.366], [-4.336, 6.504, 5.366], [-4.336, 10.84, 5.366], [0.0, 2.168, 5.366], [-6.502, 6.542, 6.954], [2.119, 6.526, 6.938], [-2.119, 2.14, 6.939], [-2.172, 6.457, 6.954], [-2.168, 10.836, 6.835], [-2.149, 8.713, 8.378], [-6.524, 4.286, 8.38], [2.168, 8.668, 8.517], [2.15, 4.389, 8.52], [-2.151, 4.276, 8.524], [-4.27, 9.574, 9.713], [-4.407, 3.432, 9.72], [-0.047, 9.559, 9.781], [-4.293, 12.117, 9.784], [0.0, 4.35, 10.273], [-6.809, 6.552, 12.075], [-1.84, 6.443, 12.077], [-4.24, 8.921, 12.101], [-0.236, 8.708, 12.114], [-4.407, 4.068, 12.11], [-8.413, 4.29, 12.116], [-2.093, 2.446, 12.147], [2.111, 6.206, 12.157], [0.009, 4.329, 13.004], [-2.161, 10.832, 13.047], [-4.327, 6.497, 13.421], [2.175, 8.664, 13.505], [-2.487, 4.673, 14.456], [-6.168, 8.317, 14.458], [-0.333, 1.826, 14.486], [0.346, 6.834, 14.489], [-2.568, 8.332, 14.493], [-6.09, 4.664, 14.494], [-4.659, 11.247, 14.522], [0.338, 10.419, 14.522], [0.008, 4.33, 16.35], [-7.029, 6.5, 16.339], [-1.629, 6.495, 16.34], [-2.16, 2.701, 16.343], [2.176, 5.957, 16.345], [-4.351, 9.214, 16.346], [-4.306, 3.781, 16.346], [-4.328, 6.498, 16.357], [-2.16, 10.835, 16.362], [-8.107, 4.354, 16.359], [-0.55, 8.642, 16.36], [2.176, 8.666, 16.399], [0.429, 6.814, 18.267], [-6.061, 4.66, 18.258], [-0.411, 1.848, 18.268], [-2.595, 8.338, 18.259], [-6.174, 8.239, 18.265], [0.334, 10.409, 18.264], [-2.48, 4.754, 18.265], [-4.65, 11.262, 18.264], [2.204, 5.944, 20.188], [-4.306, 3.781, 20.188], [-7.046, 6.476, 20.193], [-0.545, 8.646, 20.186], [-1.609, 6.52, 20.187], [-8.108, 4.355, 20.191], [-2.18, 2.716, 20.193], [-4.35, 9.219, 20.189], [2.179, 8.668, 20.195], [-4.328, 6.5, 20.19], [0.01, 4.329, 20.197], [-2.159, 10.836, 20.193], [0.44, 6.819, 22.098], [-6.065, 4.662, 22.12], [-0.414, 1.842, 22.124], [-2.592, 8.34, 22.107], [-6.17, 8.224, 22.122], [0.335, 10.42, 22.109], [-2.489, 4.765, 22.114], [-4.644, 11.264, 22.113]]}, "structure_relaxed_in_r2scan": {"lattice_angstrom": [[4.336, 8.672, 0.0], [-8.672, 4.336, 0.0], [-4.169, 2.19, 40.545]], "species": ["Zr", "Zr", "Si", "Si", "Zr", "Si", "Si", "Zr", "Si", "Si", "Si", "Si", "Zr", "Zr", "Zr", "Zr", "Zr", "Zr", "Zr", "Zr", "Ga", "Ga", "Sb", "Sb", "Ga", "Sb", "Sb", "Sb", "Zr", "Ga", "Ga", "Sb", "Sb", "Sb", "Sb", "Sb", "Ga", "Ga", "Ga", "Ga", "Ga", "Sb", "Sb", "Sb", "Sb", "Sb", "Ga", "Ga", "Ga", "Ga", "Ga", "Sb", "Sb", "Sb", "Sb", "Sb", "Ga", "Ga", "Ga", "Ga", "Ga", "Sb", "Sb", "Sb", "Sb", "Sb", "Ga", "Ga", "Ga", "Ga", "Ga", "Sb", "Sb", "Sb", "Sb", "Sb", "Ga", "Ga", "Ga", "Ga", "Ga", "Sb", "Sb", "Sb", "Sb", "Sb", "Ga", "Ga", "Ga", "Ga", "Ga", "Sb", "Sb", "Sb", "Sb", "Sb", "Ga", "Ga", "Ga", "Ga", "Ga", "Sb", "Sb", "Ga", "Ga", "Ga", "Ga", "Sb", "Sb", "Ga", "Sb", "Ga", "Ga", "Zr", "Zr", "Zr", "Zr", "Zr", "Zr", "Zr", "Zr", "Zr", "Si", "Si", "Si", "Si", "Si", "Si", "Zr", "Zr", "Si", "Si", "Zr", "Zr", "Zr", "Zr", "Zr", "Zr", "Zr", "Zr", "Zr", "Si", "Si", "Si", "Si", "Si", "Si", "Si", "Si", "Zr", "Zr", "Zr", "Zr", "Zr", "Zr", "Zr", "Zr", "Zr", "Zr", "Zr", "Zr"], "cartesian_positions_angstrom": [[-2.322, 10.81, -16.606], [-4.49, 6.481, -16.588], [-5.032, 10.798, -16.598], [-2.311, 8.096, -16.576], [-0.158, 4.306, -16.559], [-0.18, 7.024, -16.577], [-6.099, 8.666, -16.576], [2.019, 8.657, -16.57], [-6.693, 4.868, -16.578], [-0.146, 1.601, -16.57], [-3.946, 2.162, -16.555], [-2.873, 4.297, -16.534], [-4.055, 8.976, -14.719], [1.634, 6.151, -14.748], [-4.168, 12.575, -14.729], [-4.935, 4.016, -14.725], [-2.017, 6.084, -14.68], [-0.501, 9.008, -14.731], [-6.97, 6.909, -14.725], [-1.911, 2.465, -14.692], [-2.338, 10.826, -13.583], [1.893, 8.537, -13.487], [-0.14, 4.424, -13.349], [-4.522, 6.488, -13.186], [-2.106, 8.136, -12.531], [-4.062, 2.232, -12.583], [-0.022, 1.459, -12.492], [-5.134, 10.729, -12.518], [0.381, 6.713, -11.582], [-6.407, 6.463, -11.097], [-2.041, 2.296, -10.801], [-6.392, 3.968, -10.075], [1.986, 4.535, -9.979], [-2.171, 9.087, -10.029], [-1.981, 4.786, -9.984], [2.124, 8.494, -9.894], [-4.389, 8.701, -8.55], [-4.276, 4.391, -8.505], [-8.536, 4.238, -8.472], [-0.077, 8.66, -8.394], [-0.034, 4.281, -8.288], [0.029, 10.882, -6.915], [-4.35, 6.542, -6.943], [-4.333, 10.796, -6.893], [-0.006, 2.069, -6.888], [-0.007, 6.499, -6.847], [2.168, 6.504, -5.366], [-2.168, 2.168, -5.366], [-2.168, 6.504, -5.366], [-2.168, 10.84, -5.366], [-6.504, 6.504, -5.366], [2.168, 8.672, -3.833], [-2.168, 4.336, -3.833], [-2.168, 8.672, -3.833], [-6.504, 4.336, -3.833], [-6.504, 8.672, -3.833], [-4.336, 8.672, -2.3], [0.0, 0.0, -2.3], [0.0, 4.336, -2.3], [0.0, 8.672, -2.3], [-4.336, 4.336, -2.3], [-4.336, 10.84, -0.766], [0.0, 2.168, -0.766], [0.0, 6.504, -0.766], [0.0, 10.84, -0.766], [-4.336, 6.504, -0.766], [-2.168, 6.504, 0.766], [-2.168, 10.84, 0.766], [-6.504, 6.504, 0.766], [2.168, 6.504, 0.766], [-2.168, 2.168, 0.766], [-2.168, 8.672, 2.3], [-6.504, 4.336, 2.3], [-6.504, 8.672, 2.3], [2.168, 8.672, 2.3], [-2.168, 4.336, 2.3], [0.0, 4.336, 3.833], [0.0, 8.672, 3.833], [-4.336, 4.336, 3.833], [-4.336, 8.672, 3.833], [0.0, 0.0, 3.833], [0.0, 6.504, 5.366], [0.0, 10.84, 5.366], [-4.336, 6.504, 5.366], [-4.336, 10.84, 5.366], [0.0, 2.168, 5.366], [-6.501, 6.519, 6.939], [2.117, 6.531, 6.927], [-2.117, 2.139, 6.926], [-2.171, 6.487, 6.938], [-2.168, 10.84, 6.847], [-2.151, 8.711, 8.409], [-6.518, 4.295, 8.411], [2.17, 8.671, 8.51], [2.173, 4.374, 8.503], [-2.172, 4.296, 8.502], [-4.281, 9.571, 9.753], [-4.388, 3.434, 9.754], [-0.031, 9.552, 9.798], [-4.301, 12.124, 9.799], [-0.002, 4.336, 10.166], [-6.832, 6.519, 12.082], [-1.82, 6.483, 12.084], [-4.279, 8.888, 12.133], [-0.189, 8.712, 12.141], [-4.375, 4.112, 12.135], [-8.467, 4.295, 12.141], [-2.09, 2.473, 12.146], [2.108, 6.192, 12.15], [0.008, 4.332, 12.897], [-2.16, 10.837, 12.987], [-4.326, 6.5, 13.457], [2.175, 8.671, 13.513], [-2.46, 4.69, 14.448], [-6.196, 8.31, 14.447], [-0.332, 1.85, 14.483], [0.35, 6.817, 14.483], [-2.574, 8.356, 14.491], [-6.085, 4.648, 14.488], [-4.642, 11.254, 14.514], [0.321, 10.424, 14.514], [0.007, 4.333, 16.368], [-7.027, 6.498, 16.348], [-1.628, 6.506, 16.347], [-2.162, 2.704, 16.348], [2.178, 5.959, 16.347], [-4.355, 9.211, 16.352], [-4.3, 3.793, 16.351], [-4.327, 6.502, 16.363], [-2.158, 10.838, 16.361], [-8.114, 4.359, 16.366], [-0.543, 8.645, 16.365], [2.176, 8.668, 16.393], [0.432, 6.823, 18.27], [-6.062, 4.656, 18.264], [-0.416, 1.849, 18.265], [-2.595, 8.348, 18.267], [-6.168, 8.243, 18.268], [0.326, 10.414, 18.269], [-2.484, 4.76, 18.266], [-4.647, 11.261, 18.266], [2.206, 5.943, 20.166], [-4.301, 3.782, 20.167], [-7.051, 6.474, 20.168], [-0.548, 8.642, 20.165], [-1.606, 6.528, 20.166], [-8.107, 4.364, 20.168], [-2.19, 2.721, 20.167], [-4.357, 9.222, 20.171], [2.18, 8.667, 20.175], [-4.33, 6.502, 20.175], [0.007, 4.333, 20.161], [-2.161, 10.839, 20.169], [0.435, 6.82, 22.062], [-6.061, 4.666, 22.075], [-0.415, 1.85, 22.075], [-2.594, 8.336, 22.07], [-6.179, 8.236, 22.077], [0.329, 10.41, 22.058], [-2.486, 4.766, 22.068], [-4.644, 11.271, 22.069]]}}], "notes_on_the_results": {"notes": ["at hole barriers under −0.07 eV the Fermi level is inside r²SCAN's own valence band, whose holes may hold the barrier up", "in its cell the two crystals have mixed, so the interface isn't abrupt: the barrier there is that of the mixed layer found, and not of the contact's own crystal and face, and the interface energy includes the heat of that reaction, as far as this thin cell and short search let it go", "the search could add or remove atoms at the chemical potentials given, as if from a reservoir, and the interface energy includes what that gained; had the two crystals been their only source, with pure elements left over, the same cells would give 0.85 J/m², or less if those elements reacted in turn", "the calculated gap is 0.2 to 0.4 eV narrower than the measured one"]}, "run_times": ["structure search with the learned potential PET-MAD (161 atoms): 575 s on 16 vCPUs (Intel Xeon).", "r²SCAN relaxation in our DFT code (161 atoms): 166 s on 16 vCPUs (AMD EPYC).", "r²SCAN single point in our DFT code (161 atoms): 411 s on 60 vCPUs (AMD EPYC)."]}